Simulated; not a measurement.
{"material": "amorphous SiO₂/largely crystalline HfO₂ with an oxide layer of 50% Mo and 50% Tm", "family": "dipole layers between amorphous silica and largely crystalline hafnia", "design": {"dopant": "Mo", "codopant": "Tm", "share": 50}, "added_cations_1e14_per_cm2": {"Mo": 3.63, "Tm": 3.63}, "method": "Learned potentials made this structure. NEP89 quenched the two films, and PET-MAD relaxed them, and then, with every mass set to 25 u, melted the middle of the stack at 5000 K, held it at 3200 K for 4.5 ps, cooled it to 1400 K in 9 ps and then to 100 K, and relaxed it. r²SCAN in our DFT code at 500 eV (PAW, Γ point, dipole correction) then relaxed it for up to 12 steps, towards 0.12 eV/Å. Atoms tagged 0 stayed where the potentials put them, and those tagged 2 moved as one body. The undoped stacks' and crystalline oxides' values were calculated beforehand in our DFT code, with the same PAW files. A threshold shift is the vacuum step of a blank, which is the same stack with a layer of HfO₂, less this stack's. The learned potential is poor for open 4f shells, so it melted Lu in place of Tm, and only the DFT relaxation tells the two apart. There Tm is trivalent, with its 4f electrons held in the core, so their levels are left out of the gap.", "check_against_measurements": "This method missed its check: for six elements, differences between mean shifts were 0.32 V off, where 0.25 was allowed and predicting no change gives 0.44. That supports a large change's direction, and not its size. The other quantities are unchecked. No measured shift was compared for Mo. No measured shift was compared for Tm.", "limits": "There is no silicon channel, gate metal or fixed charge, and the layer was put at the interface by hand. The potentials have no explicit long-range electrostatics. PET-MAD's energies favour large dipoles more than r²SCAN's do, so it probably exaggerates differences between layers. The slab's free faces can set its gap. The melt's height is fixed by an assumed volume for each oxide, which the added thickness mostly repeats.", "note": "This is one small glass. Its step scatters from glass to glass by 0.6 to 1.2 V, depending on the layer, so only the mean of many is a prediction. A state's shares are as our DFT code divides it among the atoms, and another division would give other shares.", "caution": "Some of these results are doubtful; see the notes after them.", "zero_of_the_shifts": "The blank only adds HfO₂ to HfO₂, which should shift nothing, yet its vacuum step lies 0.26 ± 0.05 V from that of the stack with no layer, for an unknown cause. So the zero of these shifts is unsure by about that much, and those from the blank were mostly more negative than the measured ones. This layer's mean shift is negative from the blank and positive from the stack with no layer, so the calculation doesn't show which way it moves a threshold.", "threshold_shift_of_all_cells_V": {"mean": -0.023, "standard_error": 0.073, "cells": 126, "mean_from_the_stack_with_no_layer": 0.239}, "r2SCAN": {"vacuum_step_hafnia_less_silica_eV": -1.171, "slab_gap_eV": 2.391, "highest_filled_state_shares": {"O": 0.94, "Si": 0.0, "Hf": 0.05, "Tm": 0.0, "Mo": 0.0}, "lowest_empty_state_shares": {"O": 0.37, "Si": 0.01, "Hf": 0.01, "Tm": 0.01, "Mo": 0.6}, "threshold_shift_V": 0.437, "largest_force_left_eV_per_angstrom": 0.114, "dopants": {"Mo": {"effective_coordination_number": 3.97, "oxygen_bond_angstrom": 1.784, "share_of_its_oxygens_on_Si": 0.12, "share_of_its_oxygens_on_Hf": 0.47}, "Tm": {"effective_coordination_number": 5.23, "oxygen_bond_angstrom": 2.199, "share_of_its_oxygens_on_Si": 0.26, "share_of_its_oxygens_on_Hf": 0.37}}, "Si_O_Si_bridges": 44, "oxygens_on_one_Si": 8, "O_O_bonds": 0}, "structure_from_the_learned_potentials": {"cell_angstrom": [10.5, 10.5, 30.0], "elements": "O O Si O O O O O O O Si O O O Si Si O O Si Si O O Si Si O O Si O Si Si O Si Si Si Si Si O Si Si O Si O Si O O O O O Si O O O O O O Si O O O O O O O Si O O Si O O O O O O Hf Hf Hf O O O Hf O O O O O Hf O O O Hf Hf Hf O O O Hf O O O O O Hf O O O O O O O Hf O O O O Hf O Hf O O Hf Hf O O O Hf O O O O O Hf O Hf Hf Hf Hf O Hf O O O Hf O Hf O O O Tm Mo O O O O Mo Mo O O Tm O O O Mo O Tm Tm O O O O O", "tags": "10100010110100101111011010000011100011111111101011110000100000100001011122112221211122111112122221211212212122121111121221112222222111121112222111111111111111111111111111", "positions_angstrom": [[8.524, 8.97, 10.059], [10.096, 2.97, 6.16], [1.079, 9.509, 11.447], [10.276, 7.886, 8.283], [8.275, 9.634, 7.64], [0.673, 5.413, 7.402], [8.236, 4.589, 10.508], [6.567, 9.819, 5.495], [1.204, 6.256, 9.837], [0.378, 0.242, 12.287], [7.968, 6.648, 6.509], [4.502, 3.43, 13.063], [10.433, 0.871, 7.705], [6.603, 4.826, 8.501], [6.49, 7.121, 12.072], [10.237, 1.318, 6.15], [9.598, 5.571, 19.2], [9.721, 5.866, 12.795], [6.858, 1.678, 13.467], [2.246, 5.489, 10.828], [8.426, 7.992, 5.653], [3.446, 1.846, 11.185], [5.872, 4.22, 12.592], [3.906, 7.888, 8.059], [3.464, 6.51, 11.152], [9.047, 0.356, 5.526], [1.273, 0.52, 8.536], [5.052, 3.951, 6.68], [8.095, 9.594, 6.027], [8.754, 8.41, 8.592], [5.755, 4.176, 10.964], [3.857, 8.075, 11.109], [3.132, 2.627, 9.795], [2.573, 0.771, 5.996], [4.541, 2.48, 7.13], [5.128, 10.182, 6.16], [2.619, 9.015, 11.685], [0.15, 4.523, 12.579], [9.51, 7.465, 12.914], [7.902, 7.782, 12.602], [6.785, 5.071, 10.066], [5.226, 8.19, 12.028], [4.275, 1.884, 12.554], [2.827, 4.182, 10.072], [1.645, 5.15, 12.299], [2.347, 10.496, 7.431], [7.079, 3.284, 13.174], [4.578, 6.407, 7.91], [9.257, 3.396, 10.117], [10.45, 3.706, 11.175], [6.617, 6.614, 10.536], [8.725, 1.903, 10.292], [7.896, 7.128, 8.078], [5.435, 1.147, 6.842], [3.135, 2.264, 6.334], [9.962, 4.317, 7.122], [8.274, 0.913, 13.2], [4.354, 2.448, 8.737], [2.32, 7.533, 7.82], [6.473, 6.124, 6.152], [8.878, 5.3, 6.399], [1.109, 0.936, 5.315], [4.103, 8.492, 9.56], [0.96, 6.769, 8.296], [9.624, 3.639, 8.569], [4.681, 8.892, 7.045], [5.628, 5.337, 7.303], [1.822, 1.9, 9.184], [3.78, 10.468, 5.236], [0.021, 8.287, 11.872], [3.502, 0.998, 13.708], [0.95, 10.016, 9.846], [5.751, 5.716, 22.753], [7.006, 2.214, 24.335], [7.001, 1.769, 16.743], [3.388, 4.186, 19.408], [8.474, 5.718, 22.94], [5.752, 2.215, 22.752], [5.714, 0.466, 24.709], [0.468, 5.573, 20.578], [5.712, 7.471, 24.709], [1.899, 0.478, 21.054], [6.571, 0.064, 17.457], [5.281, 9.192, 15.184], [0.459, 3.967, 24.701], [9.59, 7.467, 23.228], [1.58, 4.145, 17.898], [2.151, 8.983, 19.504], [4.201, 2.205, 19.265], [3.246, 0.356, 19.541], [6.089, 9.413, 20.705], [7.008, 9.213, 24.335], [9.833, 0.391, 21.068], [3.226, 2.218, 22.949], [5.754, 9.212, 22.751], [9.589, 3.967, 23.227], [0.46, 0.466, 24.702], [10.289, 7.502, 21.059], [8.476, 9.216, 22.941], [3.81, 7.568, 17.296], [6.398, 3.791, 15.931], [4.338, 7.47, 23.239], [8.875, 1.544, 16.232], [8.156, 7.465, 24.758], [2.901, 3.967, 24.761], [2.203, 6.075, 19.68], [5.713, 3.969, 24.71], [4.532, 7.535, 21.149], [8.153, 3.967, 24.753], [1.751, 9.216, 24.334], [1.769, 3.716, 20.543], [0.459, 7.467, 24.702], [6.936, 2.776, 18.557], [4.766, 5.794, 19.27], [3.551, 7.519, 19.287], [0.904, 2.247, 16.005], [0.6, 2.055, 20.584], [0.502, 5.711, 22.745], [4.106, 4.267, 17.41], [1.752, 5.714, 24.333], [7.008, 5.717, 24.334], [1.562, 1.268, 18.733], [7.008, 0.629, 20.516], [9.777, 3.803, 21.056], [9.589, 0.468, 23.229], [3.224, 9.219, 22.949], [2.9, 0.467, 24.764], [3.225, 5.718, 22.947], [0.499, 2.215, 22.747], [8.155, 0.465, 24.756], [4.34, 0.468, 23.24], [0.133, 10.234, 15.647], [8.636, 3.868, 19.224], [0.507, 9.342, 20.662], [6.071, 5.95, 20.734], [4.34, 3.969, 23.238], [4.578, 3.993, 21.094], [10.478, 0.964, 17.473], [0.634, 7.452, 16.758], [0.501, 9.212, 22.747], [8.472, 2.216, 22.94], [1.753, 2.216, 24.333], [2.898, 7.467, 24.762], [5.922, 2.308, 20.442], [2.624, 8.933, 14.717], [9.818, 8.007, 14.427], [8.239, 8.296, 16.623], [6.007, 8.601, 17.172], [9.921, 8.621, 16.288], [9.488, 4.208, 16.96], [4.807, 9.288, 19.095], [9.74, 2.201, 18.962], [6.204, 1.348, 14.897], [0.653, 4.029, 16.436], [5.328, 5.095, 16.415], [4.358, 5.835, 15.117], [1.329, 5.283, 15.378], [2.6, 6.996, 15.692], [4.552, 0.433, 21.126], [10.478, 3.452, 13.771], [5.744, 1.194, 12.349], [3.836, 10.187, 15.026], [6.134, 5.786, 12.978], [8.869, 0.138, 11.222], [10.176, 1.4, 14.191], [6.346, 6.349, 17.13], [3.512, 0.284, 16.6], [7.021, 7.647, 20.315], [7.129, 4.197, 20.575], [10.114, 9.594, 18.056]]}, "structure_after_r2SCAN": {"cell_angstrom": [10.5, 10.5, 30.0], "elements": "O O Si O O O O O O O Si O O O Si Si O O Si Si O O Si Si O O Si O Si Si O Si Si Si Si Si O Si Si O Si O Si O O O O O Si O O O O O O Si O O O O O O O Si O O Si O O O O O O Hf Hf Hf O O O Hf O O O O O Hf O O O Hf Hf Hf O O O Hf O O O O O Hf O O O O O O O Hf O O O O Hf O Hf O O Hf Hf O O O Hf O O O O O Hf O Hf Hf Hf Hf O Hf O O O Hf O Hf O O O Tm Mo O O O O Mo Mo O O Tm O O O Mo O Tm Tm O O O O O", "tags": "10100010110100101111011010000011100011111111101011110000100000100001011122112221211122111112122221211212212122121111121221112222222111121112222111111111111111111111111111", "positions_angstrom": [[8.492, 8.935, 10.052], [10.096, 2.97, 6.16], [1.172, 9.566, 11.439], [10.276, 7.886, 8.283], [8.275, 9.634, 7.64], [0.673, 5.413, 7.402], [8.281, 4.673, 10.481], [6.567, 9.819, 5.495], [1.206, 6.288, 9.839], [0.533, 0.336, 12.241], [7.968, 6.648, 6.509], [4.634, 3.49, 13.028], [10.433, 0.871, 7.705], [6.603, 4.826, 8.501], [6.578, 7.163, 12.044], [10.237, 1.318, 6.15], [9.694, 5.923, 18.688], [9.777, 5.975, 12.658], [6.927, 1.645, 13.258], [2.301, 5.516, 10.759], [8.426, 7.992, 5.653], [3.417, 1.947, 11.185], [6.01, 4.234, 12.527], [3.906, 7.888, 8.059], [3.526, 6.52, 11.09], [9.047, 0.356, 5.526], [1.273, 0.52, 8.536], [5.052, 3.951, 6.68], [8.095, 9.594, 6.027], [8.754, 8.41, 8.592], [5.794, 4.236, 10.916], [3.926, 8.081, 11.085], [3.119, 2.656, 9.762], [2.573, 0.771, 5.996], [4.541, 2.48, 7.13], [5.128, 10.182, 6.16], [2.686, 9.016, 11.659], [0.192, 4.633, 12.505], [9.562, 7.556, 12.863], [7.957, 7.872, 12.593], [6.824, 5.137, 10.04], [5.27, 8.182, 12.034], [4.341, 1.968, 12.488], [2.832, 4.226, 9.956], [1.708, 5.159, 12.218], [2.347, 10.496, 7.431], [7.222, 3.243, 13.0], [4.578, 6.407, 7.91], [9.246, 3.43, 10.116], [10.44, 3.699, 11.189], [6.659, 6.681, 10.499], [8.694, 1.949, 10.286], [7.896, 7.128, 8.078], [5.435, 1.147, 6.842], [3.135, 2.264, 6.334], [9.962, 4.317, 7.122], [8.333, 0.864, 13.043], [4.354, 2.448, 8.737], [2.32, 7.533, 7.82], [6.473, 6.124, 6.152], [8.878, 5.3, 6.399], [1.109, 0.936, 5.315], [4.145, 8.52, 9.543], [0.96, 6.769, 8.296], [9.624, 3.639, 8.569], [4.681, 8.892, 7.045], [5.628, 5.337, 7.303], [1.811, 1.907, 9.175], [3.78, 10.468, 5.236], [0.042, 8.412, 11.832], [3.615, 1.114, 13.667], [0.943, 10.025, 9.834], [5.885, 6.082, 22.266], [7.14, 2.58, 23.848], [7.094, 1.87, 16.467], [3.457, 4.506, 18.962], [8.608, 6.084, 22.453], [5.886, 2.58, 22.266], [5.848, 0.831, 24.223], [0.543, 5.941, 20.085], [5.846, 7.837, 24.222], [2.019, 0.834, 20.563], [6.925, 0.145, 17.25], [5.478, 9.32, 15.124], [0.593, 4.332, 24.214], [9.725, 7.832, 22.741], [1.605, 4.36, 17.434], [2.274, 9.315, 19.071], [4.317, 2.564, 18.803], [3.367, 0.691, 19.029], [6.196, 9.832, 20.215], [7.142, 9.579, 23.848], [9.952, 0.774, 20.618], [3.361, 2.583, 22.462], [5.889, 9.577, 22.264], [9.723, 4.332, 22.74], [0.594, 0.832, 24.215], [10.355, 7.859, 20.577], [8.61, 9.581, 22.454], [4.041, 7.763, 16.954], [6.325, 3.833, 15.523], [4.472, 7.835, 22.752], [8.941, 1.752, 15.875], [8.29, 7.83, 24.271], [3.035, 4.332, 24.274], [2.277, 6.403, 19.186], [5.847, 4.334, 24.223], [4.682, 7.864, 20.69], [8.288, 4.332, 24.266], [1.885, 9.581, 23.848], [1.867, 4.086, 20.115], [0.593, 7.832, 24.215], [7.046, 3.035, 18.144], [4.84, 6.087, 18.834], [3.632, 7.852, 18.888], [0.999, 2.378, 15.701], [0.73, 2.405, 20.14], [0.636, 6.076, 22.258], [4.09, 4.616, 16.959], [1.886, 6.08, 23.846], [7.142, 6.082, 23.848], [1.657, 1.611, 18.293], [7.146, 1.012, 20.115], [9.872, 4.183, 20.569], [9.724, 0.833, 22.742], [3.358, 9.585, 22.462], [3.034, 0.833, 24.277], [3.359, 6.084, 22.46], [0.633, 2.58, 22.26], [8.29, 0.831, 24.269], [4.474, 0.833, 22.753], [0.178, 10.361, 15.47], [8.745, 4.213, 18.739], [0.563, 9.698, 20.091], [6.166, 6.314, 20.216], [4.475, 4.335, 22.751], [4.696, 4.342, 20.632], [10.539, 1.216, 17.184], [0.922, 7.675, 16.667], [0.635, 9.577, 22.26], [8.606, 2.581, 22.454], [1.887, 2.582, 23.846], [3.033, 7.832, 24.275], [6.021, 2.671, 20.006], [2.8, 9.204, 14.669], [9.952, 8.048, 14.37], [8.524, 8.293, 16.658], [6.326, 8.627, 17.126], [10.128, 8.731, 16.178], [9.536, 4.449, 16.522], [4.862, 9.64, 18.677], [9.819, 2.52, 18.557], [6.217, 1.329, 14.68], [0.685, 4.227, 15.961], [5.402, 5.257, 15.952], [4.457, 6.059, 14.668], [1.378, 5.568, 15.008], [2.764, 7.177, 15.414], [4.686, 0.802, 20.635], [10.513, 3.659, 13.775], [5.775, 1.244, 12.154], [4.087, 10.372, 15.012], [6.362, 5.782, 12.926], [9.015, 0.129, 11.1], [10.253, 1.516, 14.014], [6.534, 6.4, 16.669], [3.766, 0.528, 16.586], [6.955, 8.038, 19.42], [7.229, 4.59, 20.063], [10.313, 9.848, 17.96]]}, "notes_on_the_results": {"known_limit": "Where our DFT code holds a lanthanide's 4f shell in the core, it uses pslibrary's PAW files with an added f projector. That projector was set by agreement with VASP, so a repeat in VASP isn't wholly independent. "}, "run_times": ["melt and quench of 2 cells with the learned potential PET-MAD, 64 runs (170 atoms): 2,460 to 6,256 s each on 4 vCPUs (AMD EPYC, Intel Xeon).", "r²SCAN relaxation in our DFT code, 127 runs (170 atoms): 142 to 1,276 s each on 16 vCPUs (AMD EPYC, Intel Xeon).", "HSE06 single point in our DFT code, 4 runs (170 atoms): 620 to 1,234 s each on 16 vCPUs (AMD EPYC, Intel Xeon)."]}